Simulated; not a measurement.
{"formula": "Mg6Pd2Pt", "space_group": "P-3m1", "property": "electric field gradients and quadrupole couplings", "method": {"name": "r²SCAN", "program": "our DFT code", "known_error": "These runs use's own PAW data, which differ from the ground state's."}, "notes": ["The gradients are for atoms at rest. Vzz is the tensor's principal value of largest size. A coupling is the size of eQVzz/h, for the isotope's tabulated quadrupole moment Q (Stone, IAEA, INDC(NDS)-0833, 2021). A site's number counts its element's sites in the structure's order.", "Spin–orbit coupling is left out, which can move the gradients at and beside Pt. In our tests it moved some heavy elements' by next to nothing, and Bi's in Bi₂Se₃ by over half.", "We haven't compared a gradient at Pt with measurement, so the known error doesn't cover it."], "caution": "Some of these results are doubtful; see the notes after them.", "structure": {"cell": {"a": 4.586, "c": 8.647}, "sites": [["Mg", "2c", 0, 0, 0.2987], ["Mg", "2d", "1/3", "2/3", 0.0864], ["Mg", "2d", "1/3", "2/3", 0.437], ["Pd", "2d", "1/3", "2/3", 0.7532], ["Pt", "1a", 0, 0, 0]], "relaxed_in": "r²SCAN", "starting_structure": "a calculated one from the Alexandria database"}, "values": {"sites": {"Mg1": {"Vzz_1e21_V_per_m2": 0.22, "asymmetry": 0.0, "isotope": "25Mg", "quadrupole_coupling_size_MHz": 1.05, "highest_NQR_line_MHz": 0.314}, "Mg2": {"Vzz_1e21_V_per_m2": 0.95, "asymmetry": 0.0, "isotope": "25Mg", "quadrupole_coupling_size_MHz": 4.58, "highest_NQR_line_MHz": 1.38}, "Mg3": {"Vzz_1e21_V_per_m2": -0.97, "asymmetry": 0.0, "isotope": "25Mg", "quadrupole_coupling_size_MHz": 4.67, "highest_NQR_line_MHz": 1.4}, "Pd": {"Vzz_1e21_V_per_m2": -1.83, "asymmetry": 0.0, "isotope": "105Pd", "quadrupole_coupling_size_MHz": 29.3, "highest_NQR_line_MHz": 8.78}, "Pt": {"Vzz_1e21_V_per_m2": 1.95, "asymmetry": 0.0, "Vzz_axis": "along c (towards a neighbouring Mg)"}}}, "ground_state": {"method": "r²SCAN", "program": "our DFT code", "energy_above_hull_meV_per_atom": 74, "magnetic_order": "none"}, "notes_on_the_results": {"notes": ["At Pt, a coarser mesh of k-points changes the gradient by 20%.", "By Löwdin's projections in our DFT code, Pt's d orbitals hold 9.52 electrons, and dxy + dx²−y² − (dxz + dyz)/2 − dz² is 0.00, with z along the axis of Vzz. These counts move charge from anions to cations, so they compare only between sites with like neighbours, and to about 0.03 electron. A positive imbalance makes Vzz more positive, but uneven p orbitals, which aren't counted, often outweigh it.", "The gradient at Pd and Pt is what is left of large parts that cancel. In our repeats of gradients over 0.3 × 10²¹ V/m² that passed our other checks, our DFT code's and VASP's sizes differed by over a quarter at 3 of 36 sites of Pd.", "At Mg1, Mg2, Mg3 and Pd, a coarser mesh of k-points may change the gradient by up to a quarter, or by 0.04 × 10²¹ V/m² where it is small."]}, "run_times": {"this_property": ["Our DFT code, r²SCAN single point with electric field gradients (9 atoms, 3,087 k-points): 78 s on 4 vCPUs (Intel Xeon).", "Our DFT code, r²SCAN single point with electric field gradients on a coarser k-mesh as a check (9 atoms, 1,536 k-points): 1.7 min on 4 vCPUs (Intel Xeon).", "Our DFT code, r²SCAN single point (9 atoms, 726 k-points): 30 s on 4 vCPUs (Intel Xeon).", "Together these used 14 vCPU-minutes."]}}